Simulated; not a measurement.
{"formula": "AgBi2F8", "space_group": "C2/m", "property": "effective masses", "method": {"name": "r²SCAN without spin–orbit coupling or phonons, as the bare bands' conductivity masses, averaged over each edge's carriers at 300 K", "program": "The DFT code and BoltzTraP2 26.3.1", "known_error": "We have no test on magnets or on bands as narrow as its electrons' and holes', whose masses depend strongly on the functional, and whose real carriers often hop as small polarons."}, "notes": ["A carrier's mass is the harmonic mean over directions.", "The distance to the next band is the least at one k-point, among the states within 0.1 eV of the edge.", "Spin–orbit coupling on its heavy atoms can change the masses markedly.", "The moments are held in their order, which a real crystal may have lost at 300 K. Another order, even of nearly the same energy, can halve or double a heavy mass.", "Values are capped at 50 mₑ. A heavier mass is only rough, and the interpolation's noise can make it far too light.", "The remaining notes are on the crystal's structure and ground state.", "r²SCAN can choose the wrong magnetic order, or give one to a crystal that really has none."], "caution": "Some of these results are doubtful; see the notes after them.", "values": {"electron_mass_mₑ": 3.2, "electron_masses_by_direction_mₑ": {"along b": 1.1, "at 2° from a": 25, "at 2° from the normal to the ab plane": "over 50"}, "electron_density_of_states_mass_mₑ": 7.5, "effective_density_of_conduction_states_at_300_K_per_cm3": 5.2e+20, "distance_to_the_next_conduction_band_of_its_spin_eV": 4.58, "hole_mass_mₑ": 3.7, "hole_masses_by_direction_mₑ": {"along c": 2.5, "along b": 2.6, "normal to the bc plane": 34}, "hole_density_of_states_mass_mₑ": 5.4, "effective_density_of_valence_states_at_300_K_per_cm3": 3.2e+20, "distance_to_the_next_valence_band_of_its_spin_eV": 0.01}, "structure": {"cell": {"a": 14.717, "b": 3.631, "c": 5.823, "beta": 108.34}, "sites": [["Ag", "2a", 0, 0, 0], ["Bi", "4i", 0.3238, 0, 0.3122], ["F", "4i", 0.0943, 0, 0.4738], ["F", "4i", 0.1776, 0, 0.9681], ["F", "4i", 0.2857, 0, 0.6688], ["F", "4i", 0.4677, 0, 0.1726]], "relaxed_in": "r²SCAN", "starting_structure": "a calculated one from the Alexandria database"}, "ground_state": {"method": "r²SCAN", "program": "dft", "energy_above_hull_meV_per_atom": 49, "magnetic_order": "antiferromagnetic"}, "notes_on_the_results": {"notes": ["Electrons: 1.12 mₑ along b, 25.2 at 2° from a and 240 at 2° from the normal to the ab plane, with a harmonic mean of 3.21. Their density-of-states mass, with all bands and valleys, is 7.50 mₑ. At the edge's own wavevector, the next band of its spin lies 5.49 eV higher. Among the states within 0.1 eV of the edge, that vertical distance falls to about 4.58 eV.", "The gap of these bands, 0.50 eV, is well under HSE06's, 1.76, so their edges may be other states than the real ones, or have other shapes.", "The magnetic cell is twice as large as the crystal's primitive cell. That folds the bands, so the next band can be the same one, brought from another wavevector.", "The remaining notes are on the crystal's structure and ground state.", "Without a U, the gap in r²SCAN of a compound with moments on an open d shell can be several times too narrow."]}, "run_times": {"this_property": ["r²SCAN single point with band energies, 5 runs (22 atoms, 144 k-points, spin-polarised): from 49 s (bands at 91 k-points) to 2.0 min (bands at 320 k-points) on 16 vCPUs (AMD EPYC), summing to 7.5 min.", "BoltzTraP2, band interpolation and Boltzmann transport (22 atoms, 10 bands, 620 irreducible k-points): 11 s on 4 vCPUs (Intel Xeon).", "Together these used 2.0 vCPU-hours."]}}